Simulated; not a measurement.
{"formula": "C18H20N2NiO4", "space_group": "P-1", "property": "electric field gradients and quadrupole couplings", "method": {"name": "r²SCAN+rVV10", "program": "our DFT code", "known_error": "In our tests on 74 crystals, 83 quadrupole couplings of various elements lay typically 10% from the measured ones, and within 25% four times in five, though small ones can be far off."}, "notes": ["The gradients are for atoms at rest. Vzz is the tensor's principal value of largest size. A coupling is the size of eQVzz/h, for the isotope's tabulated quadrupole moment Q (Stone, IAEA, INDC(NDS)-0833, 2021). A site's number counts its element's sites in the structure's order.", "The gradient at Ni is less sure than the known error says. In our repeats of gradients over 0.3 × 10²¹ V/m² that passed our other checks, our DFT code's and VASP's sizes differed by over a quarter at 17 of 48 sites of Ni and 12 of 44 of Ir, against 4% of all others.", "Our tests had no ²H, and no ¹⁴N in a molecule. Where water or a CH₃, NH₃ or NH₄ group turns, a measured coupling is an average, and can be far smaller."], "caution": "Some of these results are doubtful; see the notes after them.", "structure": {"cell": {"a": 6.387, "b": 7.599, "c": 8.478, "alpha": 97.71, "beta": 109.39, "gamma": 95.87}, "sites": [["N", "2i", 0.1147, 0.1035, 0.8513], ["H", "2i", 0.0333, 0.6714, 0.5155], ["H", "2i", 0.0987, 0.5997, 0.2524], ["H", "2i", 0.1442, 0.4117, 0.1273], ["H", "2i", 0.1668, 0.9908, 0.3049], ["H", "2i", 0.2331, 0.4309, 0.3503], ["H", "2i", 0.2441, 0.1693, 0.6074], ["H", "2i", 0.2666, 0.6455, 0.0432], ["H", "2i", 0.3815, 0.3825, 0.7332], ["H", "2i", 0.404, 0.8312, 0.5474], ["H", "2i", 0.4657, 0.7983, 0.2676], ["Ni", "1a", 0, 0, 0], ["C", "2i", 0.0999, 0.4544, 0.2388], ["C", "2i", 0.124, 0.6458, 0.7788], ["C", "2i", 0.1657, 0.6991, 0.6391], ["C", "2i", 0.2978, 0.6869, 0.9348], ["C", "2i", 0.3163, 0.1828, 0.8742], ["C", "2i", 0.3711, 0.2368, 0.727], ["C", "2i", 0.3731, 0.7893, 0.6562], ["C", "2i", 0.4519, 0.1672, 0.1856], ["C", "2i", 0.4886, 0.2209, 0.042], ["O", "2i", 0.0347, 0.9156, 0.3132], ["O", "2i", 0.2616, 0.075, 0.1785]], "relaxed_in": "r²SCAN+rVV10", "starting_structure": "a measured one from the Crystallography Open Database"}, "values": {"sites": {"N": {"Vzz_1e21_V_per_m2": 8.64, "asymmetry": 0.31, "Vzz_axis": "towards a neighbouring O", "isotope": "14N", "quadrupole_coupling_size_MHz": 4.27, "highest_NQR_line_MHz": 3.54}, "H1": {"Vzz_1e21_V_per_m2": 2.89, "asymmetry": 0.05, "isotope": "2H", "quadrupole_coupling_size_MHz": 0.199, "highest_NQR_line_MHz": 0.152}, "H2": {"Vzz_1e21_V_per_m2": 2.71, "asymmetry": 0.03, "isotope": "2H", "quadrupole_coupling_size_MHz": 0.187, "highest_NQR_line_MHz": 0.142}, "H3": {"Vzz_1e21_V_per_m2": 2.8, "asymmetry": 0.03, "isotope": "2H", "quadrupole_coupling_size_MHz": 0.193, "highest_NQR_line_MHz": 0.146}, "H4": {"Vzz_1e21_V_per_m2": 2.73, "asymmetry": 0.28, "isotope": "2H", "quadrupole_coupling_size_MHz": 0.189, "highest_NQR_line_MHz": 0.155}, "H5": {"Vzz_1e21_V_per_m2": 2.8, "asymmetry": 0.04, "isotope": "2H", "quadrupole_coupling_size_MHz": 0.194, "highest_NQR_line_MHz": 0.147}, "H6": {"Vzz_1e21_V_per_m2": 2.81, "asymmetry": 0.03, "isotope": "2H", "quadrupole_coupling_size_MHz": 0.194, "highest_NQR_line_MHz": 0.147}, "H7": {"Vzz_1e21_V_per_m2": 2.91, "asymmetry": 0.08, "isotope": "2H", "quadrupole_coupling_size_MHz": 0.201, "highest_NQR_line_MHz": 0.155}, "H8": {"Vzz_1e21_V_per_m2": 2.72, "asymmetry": 0.02, "isotope": "2H", "quadrupole_coupling_size_MHz": 0.188, "highest_NQR_line_MHz": 0.142}, "H9": {"Vzz_1e21_V_per_m2": 2.93, "asymmetry": 0.07, "isotope": "2H", "quadrupole_coupling_size_MHz": 0.202, "highest_NQR_line_MHz": 0.155}, "H10": {"Vzz_1e21_V_per_m2": 2.79, "asymmetry": 0.04, "isotope": "2H", "quadrupole_coupling_size_MHz": 0.193, "highest_NQR_line_MHz": 0.147}, "Ni": {"Vzz_1e21_V_per_m2": -19.8, "asymmetry": 0.3, "isotope": "61Ni", "quadrupole_coupling_size_MHz": 77.6, "highest_NQR_line_MHz": 39.4}, "C1": {"Vzz_1e21_V_per_m2": 0.65, "asymmetry": 0.14}, "C2": {"Vzz_1e21_V_per_m2": 2.26, "asymmetry": 0.4}, "C3": {"Vzz_1e21_V_per_m2": 3.11, "asymmetry": 0.11}, "C4": {"Vzz_1e21_V_per_m2": 2.72, "asymmetry": 0.26}, "C5": {"Vzz_1e21_V_per_m2": 2.49, "asymmetry": 0.7}, "C6": {"Vzz_1e21_V_per_m2": 1.3, "asymmetry": 0.65}, "C7": {"Vzz_1e21_V_per_m2": 1.81, "asymmetry": 0.55}, "C8": {"Vzz_1e21_V_per_m2": -3.11, "asymmetry": 0.24}, "C9": {"Vzz_1e21_V_per_m2": -1.2, "asymmetry": 0.84}, "O1": {"Vzz_1e21_V_per_m2": 21.6, "asymmetry": 0.65, "isotope": "17O", "quadrupole_coupling_size_MHz": 13.4, "highest_NQR_line_MHz": 3.74}, "O2": {"Vzz_1e21_V_per_m2": 12.7, "asymmetry": 0.2, "isotope": "17O", "quadrupole_coupling_size_MHz": 7.85, "highest_NQR_line_MHz": 2.34}}}, "ground_state": {"method": "r²SCAN+rVV10", "program": "our DFT code", "energy_above_hull_meV_per_atom": 210, "magnetic_order": "none"}, "notes_on_the_results": {"notes": ["By Löwdin's projections, N's p orbital along the axis of Vzz holds 0.95 electrons, and the two across it 1.39 each on average. These counts move charge from anions to cations, so they compare only between sites with like neighbours, and to about 0.03 electron. In our tests such counts followed large changes of a gradient, but not always those of about 10%.", "Where the asymmetry is near 1, Vzz's sign and axis say little.", "The remaining notes are on the crystal's structure and ground state.", "In our tests on crystals of molecules, so narrow a gap in r²SCAN+rVV10 was typically 40 to 50% narrower than HSE06's."]}, "run_times": {"this_property": ["Our DFT code, r²SCAN+rVV10 single point with electric field gradients (45 atoms, 112 k-points): 18 s on 16 vCPUs (Intel Xeon).", "Our DFT code, r²SCAN+rVV10 single point (45 atoms, 112 k-points): 40 s on 16 vCPUs (Intel Xeon).", "Together these used 15 vCPU-minutes."]}}